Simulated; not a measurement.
{"material": "amorphous SiO₂/largely crystalline HfO₂ with an oxide layer of 50% Ag and 50% Mg", "family": "dipole layers between amorphous silica and largely crystalline hafnia", "design": {"dopant": "Mg", "codopant": "Ag", "share": 50}, "added_cations_1e14_per_cm2": {"Ag": 3.63, "Mg": 3.63}, "method": "Learned potentials made this structure. NEP89 quenched the two films, and PET-MAD relaxed them, and then, with every mass set to 25 u, melted the middle of the stack at 5000 K, held it at 3200 K for 4.5 ps, cooled it to 1400 K in 9 ps and then to 100 K, and relaxed it. r²SCAN at 500 eV (PAW, Γ point, dipole correction) then relaxed it for up to 12 steps, towards 0.12 eV/Å. Atoms tagged 0 stayed where the potentials put them, and those tagged 2 moved as one body. The undoped stacks' and crystalline oxides' values were calculated beforehand in the DFT code, with the same PAW files. A threshold shift is the vacuum step of a blank, which is the same stack with a layer of HfO₂, less this stack's.", "check_against_measurements": "This method missed its check: for six elements, differences between mean shifts were 0.32 V off, where 0.25 was allowed and predicting no change gives 0.44. That supports a large change's direction, and not its size. The other quantities are unchecked. No measured shift was compared for Ag.", "limits": "There is no silicon channel, gate metal or fixed charge, and the layer was put at the interface by hand. The potentials have no explicit long-range electrostatics. PET-MAD's energies favour large dipoles more than r²SCAN's do, so it probably exaggerates differences between layers. The slab's free faces can set its gap. The melt's height is fixed by an assumed volume for each oxide, which the added thickness mostly repeats.", "note": "This is one small glass. Its step scatters from glass to glass by 0.6 to 1.2 V, depending on the layer, so only the mean of many is a prediction. A state's shares are as the DFT code divides it among the atoms, and another division would give other shares.", "zero_of_the_shifts": "The blank only adds HfO₂ to HfO₂, which should shift nothing, yet its vacuum step lies 0.26 ± 0.05 V from that of the stack with no layer, for an unknown cause. So the zero of these shifts is unsure by about that much, and those from the blank were mostly more negative than the measured ones.", "threshold_shift_of_all_cells_V": {"mean": -0.776, "standard_error": 0.081, "cells": 123, "mean_from_the_stack_with_no_layer": -0.506}, "r2SCAN": {"vacuum_step_hafnia_less_silica_eV": 1.026, "slab_gap_eV": 1.178, "highest_filled_state_shares": {"O": 0.46, "Si": 0.0, "Hf": 0.01, "Ag": 0.51, "Mg": 0.02}, "lowest_empty_state_shares": {"O": 0.5, "Si": 0.24, "Hf": 0.0, "Ag": 0.25, "Mg": 0.0}, "threshold_shift_V": -1.976, "largest_force_left_eV_per_angstrom": 0.103, "dopants": {"Ag": {"effective_coordination_number": 3.88, "oxygen_bond_angstrom": 2.423, "share_of_its_oxygens_on_Si": 0.87, "share_of_its_oxygens_on_Hf": 0.4}, "Mg": {"effective_coordination_number": 4.17, "oxygen_bond_angstrom": 2.013, "share_of_its_oxygens_on_Si": 0.44, "share_of_its_oxygens_on_Hf": 0.62}}, "Si_O_Si_bridges": 39, "oxygens_on_one_Si": 16, "O_O_bonds": 0}, "structure_from_the_learned_potentials": {"cell_angstrom": [10.5, 10.5, 28.0], "elements": "O O O O Si O O Si O O O Si O O Si O O Si O O O O O O O O O O Si O Si O Si O O Si O Si O O O O Si O Si O O Si O O Si Si Si O O Si O O O O O Si Si O Si Si O Si Si Si O O O O O O O O O O Hf Hf Hf Hf Hf O Hf O O Hf Hf O O O O O O O O Hf O O O Hf Hf O Hf O O Hf Hf O Hf O O Hf O O O O O O Hf O O Hf Hf Hf O O Hf Hf Hf O Hf O O O O O O O O O O O Ag Mg Mg O O Ag O O Ag Mg Mg Ag", "tags": "01000010101100001000110010110110011101110110101010101000111111100011011021212121222121112212122222112212122111122221211112211211211122221111122111111111111111", "positions_angstrom": [[1.927, 1.31, 7.582], [9.957, 1.75, 14.566], [3.949, 4.829, 5.81], [0.362, 1.265, 5.461], [1.901, 1.433, 5.949], [4.692, 8.739, 5.326], [9.524, 5.092, 15.552], [2.369, 4.428, 5.94], [3.576, 5.995, 12.8], [0.579, 6.617, 7.384], [1.614, 10.174, 13.096], [8.147, 5.828, 15.194], [9.398, 4.539, 7.162], [5.057, 4.369, 8.011], [8.849, 8.543, 6.006], [2.846, 0.21, 5.434], [0.206, 4.188, 11.671], [0.757, 1.27, 8.698], [10.086, 7.746, 5.285], [2.122, 8.178, 5.805], [9.568, 1.761, 11.909], [1.491, 6.673, 11.259], [7.41, 8.107, 5.373], [7.438, 3.297, 8.387], [5.373, 2.49, 10.114], [5.612, 6.641, 6.62], [5.168, 8.272, 9.819], [3.362, 1.266, 14.175], [5.364, 5.053, 6.58], [7.356, 5.028, 13.973], [6.579, 3.581, 13.919], [6.166, 9.104, 7.445], [8.04, 3.655, 6.91], [6.291, 4.837, 10.371], [0.227, 5.188, 9.475], [9.754, 8.773, 8.864], [9.86, 1.13, 7.894], [0.418, 2.568, 11.581], [5.203, 3.529, 13.096], [0.806, 2.087, 10.026], [2.357, 2.89, 5.387], [0.435, 9.856, 8.968], [1.418, 9.107, 14.402], [6.804, 4.389, 6.099], [2.63, 7.171, 12.383], [1.598, 4.3, 7.396], [3.392, 1.061, 11.347], [5.981, 8.136, 6.137], [8.386, 10.4, 13.309], [1.528, 5.65, 5.186], [4.815, 0.996, 10.544], [9.491, 1.085, 6.306], [6.041, 3.729, 9.209], [8.904, 10.156, 5.855], [3.611, 9.394, 7.632], [0.962, 7.053, 5.867], [8.306, 8.431, 17.571], [5.558, 10.36, 11.495], [9.163, 8.204, 10.189], [1.569, 2.223, 12.615], [8.315, 7.304, 14.547], [8.91, 1.458, 13.436], [5.094, 8.77, 11.433], [8.875, 8.168, 7.58], [4.966, 9.235, 8.523], [0.256, 5.11, 7.9], [3.554, 8.462, 11.862], [1.296, 5.131, 10.754], [3.306, 9.262, 6.033], [2.619, 0.981, 12.822], [4.894, 0.256, 9.11], [8.444, 2.309, 6.086], [2.675, 6.62, 22.752], [2.599, 0.236, 19.161], [2.671, 1.371, 22.755], [4.333, 2.77, 17.052], [6.173, 9.06, 22.811], [9.439, 5.724, 18.959], [4.42, 1.41, 20.801], [1.073, 5.521, 17.316], [9.674, 5.249, 21.281], [4.423, 2.664, 22.385], [0.924, 7.912, 22.382], [9.844, 4.348, 17.469], [7.922, 7.913, 22.382], [5.96, 7.946, 18.445], [7.299, 8.818, 13.876], [9.716, 0.282, 19.037], [7.922, 1.413, 20.8], [0.923, 2.662, 22.383], [0.889, 1.677, 18.721], [2.674, 9.061, 22.814], [10.471, 9.261, 15.111], [0.925, 4.134, 20.994], [0.919, 1.412, 20.799], [2.673, 3.812, 22.812], [9.672, 6.617, 22.753], [7.92, 6.663, 20.798], [1.04, 0.533, 16.974], [9.829, 9.748, 17.056], [6.171, 6.619, 22.753], [9.673, 3.808, 22.806], [3.042, 7.907, 18.342], [2.675, 10.499, 21.286], [2.523, 9.553, 17.412], [6.173, 1.37, 22.755], [6.173, 5.249, 21.282], [8.007, 3.372, 17.354], [6.221, 8.057, 12.333], [7.732, 6.792, 18.571], [6.048, 4.015, 17.322], [7.923, 9.386, 20.995], [6.173, 10.499, 21.285], [9.674, 9.057, 22.806], [6.174, 3.811, 22.809], [8.001, 1.766, 18.691], [4.421, 6.66, 20.796], [0.655, 8.574, 17.869], [4.463, 10.424, 17.333], [2.645, 2.74, 18.873], [6.234, 5.417, 19.093], [4.423, 4.134, 20.995], [4.423, 7.911, 22.383], [1.591, 7.677, 13.576], [4.401, 5.351, 17.121], [7.923, 2.664, 22.383], [6.416, 9.63, 17.385], [4.384, 1.506, 18.662], [4.423, 9.384, 20.996], [2.785, 5.422, 19.217], [2.627, 4.176, 17.368], [4.411, 6.588, 18.705], [9.675, 10.499, 21.283], [0.927, 9.385, 20.996], [2.673, 5.249, 21.282], [7.922, 4.135, 20.994], [6.276, 0.236, 19.155], [6.271, 9.262, 15.392], [6.102, 2.692, 18.857], [7.33, 5.86, 16.661], [0.786, 3.004, 17.097], [9.673, 1.367, 22.755], [0.922, 6.66, 20.798], [7.627, 2.47, 13.364], [2.604, 9.178, 15.459], [7.979, 0.473, 17.087], [1.37, 5.644, 14.816], [4.17, 2.853, 14.906], [1.178, 2.171, 15.319], [2.49, 3.733, 15.355], [9.741, 2.871, 19.063], [7.452, 6.747, 10.29], [6.094, 3.284, 15.415], [2.66, 4.363, 10.609], [10.129, 9.297, 11.99], [4.266, 4.544, 11.749], [1.213, 6.879, 18.737], [8.288, 4.375, 11.535]]}, "structure_after_r2SCAN": {"cell_angstrom": [10.5, 10.5, 28.0], "elements": "O O O O Si O O Si O O O Si O O Si O O Si O O O O O O O O O O Si O Si O Si O O Si O Si O O O O Si O Si O O Si O O Si Si Si O O Si O O O O O Si Si O Si Si O Si Si Si O O O O O O O O O O Hf Hf Hf Hf Hf O Hf O O Hf Hf O O O O O O O O Hf O O O Hf Hf O Hf O O Hf Hf O Hf O O Hf O O O O O O Hf O O Hf Hf Hf O O Hf Hf Hf O Hf O O O O O O O O O O O Ag Mg Mg O O Ag O O Ag Mg Mg Ag", "tags": "01000010101100001000110010110110011101110110101010101000111111100011011021212121222121112212122222112212122111122221211112211211211122221111122111111111111111", "positions_angstrom": [[1.927, 1.31, 7.582], [10.036, 1.841, 14.399], [3.949, 4.829, 5.81], [0.362, 1.265, 5.461], [1.901, 1.433, 5.949], [4.692, 8.739, 5.326], [9.72, 5.089, 15.246], [2.369, 4.428, 5.94], [3.647, 6.06, 12.648], [0.579, 6.617, 7.384], [1.71, 10.223, 12.93], [8.351, 5.854, 14.931], [9.398, 4.539, 7.162], [5.057, 4.369, 8.011], [8.849, 8.543, 6.006], [2.846, 0.21, 5.434], [0.406, 4.226, 11.661], [0.757, 1.27, 8.698], [10.086, 7.746, 5.285], [2.122, 8.178, 5.805], [9.747, 1.771, 11.766], [1.621, 6.724, 11.045], [7.41, 8.107, 5.373], [7.438, 3.297, 8.387], [5.432, 2.498, 10.064], [5.612, 6.641, 6.62], [5.179, 8.266, 9.788], [3.686, 1.181, 13.916], [5.364, 5.053, 6.58], [7.503, 5.064, 13.722], [6.718, 3.616, 13.691], [6.166, 9.104, 7.445], [8.04, 3.655, 6.91], [6.271, 4.883, 10.332], [0.241, 5.169, 9.469], [9.742, 8.775, 8.877], [9.86, 1.13, 7.894], [0.593, 2.605, 11.538], [5.324, 3.578, 12.913], [0.934, 2.155, 9.962], [2.357, 2.89, 5.387], [0.421, 9.864, 8.98], [1.521, 9.13, 14.205], [6.804, 4.389, 6.099], [2.691, 7.226, 12.228], [1.598, 4.3, 7.396], [3.409, 1.026, 11.138], [5.981, 8.136, 6.137], [8.46, 10.476, 13.138], [1.528, 5.65, 5.186], [4.878, 1.009, 10.456], [9.491, 1.085, 6.306], [6.056, 3.755, 9.2], [8.904, 10.156, 5.855], [3.611, 9.394, 7.632], [0.962, 7.053, 5.867], [8.531, 8.477, 17.316], [5.62, 10.389, 11.418], [9.141, 8.193, 10.188], [1.752, 2.254, 12.565], [8.526, 7.314, 14.247], [9.014, 1.515, 13.258], [5.15, 8.803, 11.386], [8.875, 8.168, 7.58], [4.966, 9.235, 8.523], [0.256, 5.11, 7.9], [3.607, 8.54, 11.792], [1.42, 5.152, 10.662], [3.306, 9.262, 6.033], [2.77, 0.967, 12.671], [4.992, 0.276, 9.027], [8.444, 2.309, 6.086], [2.917, 6.68, 22.468], [2.828, 0.289, 18.867], [2.913, 1.43, 22.471], [4.557, 2.816, 16.798], [6.415, 9.12, 22.527], [9.686, 5.795, 18.665], [4.662, 1.47, 20.517], [1.307, 5.58, 16.993], [9.916, 5.308, 20.997], [4.666, 2.723, 22.101], [1.166, 7.972, 22.098], [10.069, 4.409, 17.205], [8.164, 7.972, 22.098], [6.197, 7.994, 18.205], [7.461, 8.84, 13.699], [9.953, 0.345, 18.754], [8.164, 1.472, 20.516], [1.166, 2.722, 22.099], [1.127, 1.737, 18.456], [2.916, 9.12, 22.53], [10.575, 9.323, 14.878], [1.167, 4.194, 20.71], [1.161, 1.471, 20.515], [2.916, 3.871, 22.528], [9.914, 6.676, 22.469], [8.163, 6.722, 20.514], [1.268, 0.598, 16.67], [10.032, 9.808, 16.852], [6.414, 6.679, 22.469], [9.916, 3.868, 22.522], [3.292, 7.952, 18.015], [2.918, 10.558, 21.002], [2.758, 9.607, 17.136], [6.415, 1.43, 22.471], [6.415, 5.309, 20.998], [8.24, 3.431, 17.086], [6.302, 8.065, 12.218], [7.962, 6.844, 18.325], [6.279, 4.064, 17.075], [8.165, 9.445, 20.711], [6.415, 10.559, 21.001], [9.916, 9.116, 22.522], [6.416, 3.87, 22.525], [8.233, 1.836, 18.423], [4.663, 6.72, 20.512], [0.892, 8.646, 17.62], [4.69, 10.478, 17.056], [2.877, 2.798, 18.611], [6.47, 5.462, 18.801], [4.665, 4.193, 20.711], [4.665, 7.971, 22.099], [1.584, 7.716, 13.342], [4.638, 5.396, 16.833], [8.166, 2.723, 22.099], [6.636, 9.676, 17.163], [4.613, 1.551, 18.396], [4.665, 9.443, 20.712], [3.013, 5.478, 18.916], [2.864, 4.223, 17.107], [4.644, 6.635, 18.42], [9.917, 10.558, 20.999], [1.169, 9.445, 20.712], [2.916, 5.308, 20.998], [8.165, 4.195, 20.71], [6.498, 0.298, 18.88], [6.422, 9.239, 15.186], [6.333, 2.748, 18.592], [7.548, 5.911, 16.383], [1.007, 3.07, 16.86], [9.916, 1.426, 22.471], [1.164, 6.719, 20.514], [7.757, 2.544, 13.045], [2.758, 9.144, 15.189], [8.189, 0.524, 16.829], [1.552, 5.592, 14.534], [4.379, 2.792, 14.72], [1.298, 2.208, 15.117], [2.698, 3.69, 15.094], [9.973, 2.938, 18.796], [7.455, 6.726, 10.315], [6.335, 3.247, 15.186], [2.782, 4.398, 10.452], [10.206, 9.284, 11.963], [4.393, 4.634, 11.612], [1.461, 6.926, 18.442], [8.512, 4.495, 11.535]]}, "run_times": ["melt and quench of 2 cells with the learned potential PET-MAD, 64 runs (158 atoms): 2,712 to 5,168 s each on 4 vCPUs (AMD EPYC, Intel Xeon).", "r²SCAN relaxation, 124 runs (158 atoms): 103 to 993 s each on 16 vCPUs (AMD EPYC, Intel Xeon).", "HSE06 single point, 3 runs (158 atoms): 887 to 1,082 s each on 16 vCPUs (Intel Xeon)."]}